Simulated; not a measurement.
{"series": "Loss of NMe3 from Ga(NMe3)Z3 as a neutral molecule, in the gas", "what_changes": "the ligand Z, which stays", "about": "These values are gathered from the members' own records, and the series may have further members that aren't given here. A pair of members is compared in the methods that have both. The methods disagree on it if two put it in opposite orders, each by more than any stated margin, and it's otherwise too close to tell if one is within that margin. Signs are counted likewise. A percentage is null where the mean size is within the margin. Agreement between methods doesn't show that they're right.", "quantities": [{"quantity": "the reaction's enthalpy at 298 K, in kJ/mol", "methods_and_checks": ["Single points, in Gaussian bases, on PBE0-D3(BJ) structures, with shared vibrational and spin–orbit terms. CCSD(T) is in a triple-zeta basis, with MP2's correction to quadruple zeta. A member may never have been made. The check that follows covers only the members that are marked as within it. On 25 measured binding enthalpies of neutral ligands (mostly CO on transition metals, and amines and ethers on group 13), ωB97M-V is off by a mean of 13 kJ/mol (12%), and misses the marks that were set beforehand."], "members": [{"member": "GaH3(NMe3) (Z = H)", "note": "It's within the check.", "ωB97M-V": 104.6, "PBE0-D3(BJ)": 103.6, "r²SCAN-D4": 109.5, "ωB97M(2)": 110.3, "CCSD(T)": 112.8}, {"member": "GaMe3(NMe3) (Z = Me)", "note": "It's within the check.", "ωB97M-V": 86.7, "PBE0-D3(BJ)": 81.0, "r²SCAN-D4": 85.5, "ωB97M(2)": 89.9, "CCSD(T)": 93.6}, {"member": "GaEt3(NMe3) (Z = Et)", "note": "It's within the check.", "ωB97M-V": 84.8, "PBE0-D3(BJ)": 78.1, "r²SCAN-D4": 81.3, "ωB97M(2)": 87.1, "CCSD(T)": 90.7}, {"member": "GaF3(NMe3) (Z = F)", "note": "It's within the check.", "ωB97M-V": 181.4, "PBE0-D3(BJ)": 175.1, "r²SCAN-D4": 183.1, "ωB97M(2)": 184.5, "CCSD(T)": 189.7}, {"member": "GaCl3(NMe3) (Z = Cl)", "note": "It's within the check.", "ωB97M-V": 161.5, "PBE0-D3(BJ)": 156.5, "r²SCAN-D4": 158.5, "ωB97M(2)": 166.1, "CCSD(T)": 167.6}, {"member": "GaBr3(NMe3) (Z = Br)", "note": "It's within the check.", "ωB97M-V": 152.7, "PBE0-D3(BJ)": 148.0, "r²SCAN-D4": 147.1, "ωB97M(2)": 157.9, "CCSD(T)": 161.9}], "agreement": {"margin": 4.0, "all methods": {"on_each_member's_sign": {"agree": 6, "disagree": 0}, "on_each_pair's_order": {"agree": 14, "disagree": 0, "too_close_to_tell": 1}}, "PBE0-D3(BJ) against ωB97M-V": {"on_each_member's_sign": {"agree": 6, "disagree": 0}, "on_each_pair's_order": {"agree": 14, "disagree": 0, "too_close_to_tell": 1}, "mean_difference": -4.9, "mean_absolute_difference_as_percent_of_the_mean_size": 3.8, "mean_absolute_difference_in_changes_between_members_as_percent_of_their_mean_size": 4.5}, "r²SCAN-D4 against ωB97M-V": {"on_each_member's_sign": {"agree": 6, "disagree": 0}, "on_each_pair's_order": {"agree": 14, "disagree": 0, "too_close_to_tell": 1}, "mean_difference": -1.12, "mean_absolute_difference_as_percent_of_the_mean_size": 2.6, "mean_absolute_difference_in_changes_between_members_as_percent_of_their_mean_size": 9.3}, "ωB97M(2) against ωB97M-V": {"on_each_member's_sign": {"agree": 6, "disagree": 0}, "on_each_pair's_order": {"agree": 14, "disagree": 0, "too_close_to_tell": 1}, "mean_difference": 4.02, "mean_absolute_difference_as_percent_of_the_mean_size": 3.1, "mean_absolute_difference_in_changes_between_members_as_percent_of_their_mean_size": 3.3}, "CCSD(T) against ωB97M-V": {"on_each_member's_sign": {"agree": 6, "disagree": 0}, "on_each_pair's_order": {"agree": 14, "disagree": 0, "too_close_to_tell": 1}, "mean_difference": 7.43, "mean_absolute_difference_as_percent_of_the_mean_size": 5.8, "mean_absolute_difference_in_changes_between_members_as_percent_of_their_mean_size": 3.2}}}, {"quantity": "the length of the bond that breaks, in Å", "methods_and_checks": ["Relaxed in PBE0-D3(BJ), in the DFT code. On 33 measured gas-phase bond lengths, PBE0-D3(BJ) is off by a mean of 0.009 Å (0.5%), and passes the marks that were set beforehand."], "members": [{"member": "GaH3(NMe3) (Z = H)", "PBE0-D3(BJ)": 2.137}, {"member": "GaMe3(NMe3) (Z = Me)", "PBE0-D3(BJ)": 2.201}, {"member": "GaEt3(NMe3) (Z = Et)", "PBE0-D3(BJ)": 2.207}, {"member": "GaF3(NMe3) (Z = F)", "PBE0-D3(BJ)": 2.03}, {"member": "GaCl3(NMe3) (Z = Cl)", "PBE0-D3(BJ)": 2.059}, {"member": "GaBr3(NMe3) (Z = Br)", "PBE0-D3(BJ)": 2.073}]}]}